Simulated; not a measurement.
{"formula": "RbKZnPb", "space_group": "Amm2", "property": "spin–orbit splittings at the band edges", "method": {"name": "r²SCAN with spin–orbit coupling", "program": "dft", "known_error": "In our tests on 11 semiconductors with no atom heavier than tellurium, r²SCAN's split-off energies were typically 5% under the measured ones (in Carrier and Wei, arXiv:cond-mat/0403409), while its gaps are usually too narrow, and its spin splittings have had only one test against measurement (Sakano et al., arXiv:1205.3005)."}, "notes": ["The bands, and so the gap, were made self-consistent with spin–orbit coupling, with no atom moved.", "Coordinates of k are in the reciprocal axes of the conventional cell.", "The remaining notes are on the crystal's structure and ground state.", "Without spin–orbit coupling, the gap in r²SCAN of a compound of Pb, Bi or Po can be far wider than the real one, as it is in PbTe and Bi₂Te₃."], "structure": {"cell": {"a": 6.618, "b": 11.256, "c": 8.296}, "sites": [["Rb", "4d", 0, 0.1691, 0], ["K", "4e", 0.5, 0.1681, 0.3094], ["Zn", "4c", 0.249, 0, 0.6515], ["Pb", "2a", 0, 0, 0.4007], ["Pb", "2b", 0.5, 0, 0.9014]], "relaxed_in": "r²SCAN", "starting_structure": "a calculated one from the Open Quantum Materials Database"}, "values": {"r²SCAN_gap_without_the_coupling_eV": 0.43, "r²SCAN_gap_with_the_coupling_eV": 0.48, "valence_top_at": "near k = (0.35, 0, 0.36)", "conduction_bottom_at": "near k = (0.04, 0, 0)", "valence_spin_splitting_meV": 19, "conduction_spin_splitting_meV": 80, "conduction_spin_splitting_coefficient_α_eV_Å": 1.1}, "ground_state": {"method": "r²SCAN", "program": "dft", "energy_above_hull_meV_per_atom": 11, "magnetic_order": "none"}, "notes_on_the_results": {"notes": ["Without the coupling, neither edge is a threefold level that lies clear of the other bands, so no split-off energy is given.", "Spins at the valence edge: the band's two branches lie 19 meV apart. The edge is a valley away from the k-points at which time reversal makes them meet, so it has no linear coefficient.", "Spins at the conduction edge: the band's two branches lie 80 meV apart. The edge lies 0.040 Å⁻¹ from Γ, where time reversal makes them meet, and 17 meV lower than the band there. Near Γ they part by 2αk, with a linear coefficient α of 1.07 eV Å along [1 0 0], 0.77 along [0 1 0], and next to nothing at right angles to both. The spins circle round the point at right angles to k, in Rashba's pattern. Their component along any one axis makes up at most 66% of their squared length, with each direction of k weighted by its splitting squared. Rashba's pattern makes up 98% of the spins' squared length, with the same weights."]}, "run_times": {"this_property": ["r²SCAN+SOC single point with band energies (8 atoms, 48 k-points, with a search for the band edges over many further k-points): 69 s on 16 vCPUs (Intel Xeon)."]}}